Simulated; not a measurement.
{"formula": "Sr2CoSbO6", "space_group": "C2/m", "property": "barrier to an ion's migration", "of": {"ion": "O", "charge": -2, "mechanism": "vacancy", "path": "the easiest that leads in all three directions"}, "method": {"name": "r²SCAN+U (U = 2.3 eV on Co) in a supercell, on paths from nudged elastic bands in the learned potential PET-OMat", "program": "The DFT code, with UPET 0.3.1 and ASE 3.30 for the paths", "known_error": "For doubly charged ions in magnets we have compared only two barriers with measurements, and r²SCAN+U was within the measured range for Co in CoO, and 0.4 eV above it for Ni in NiO, where half of that came from a saddle that ended in a higher electronic state."}, "notes": ["The barrier is the least energy, above the lowest form of one isolated vacancy, at which the hops that were found join into one network in three directions. The energy to make the vacancy, its binding to other defects, and zero-point motion are left out.", "The supercell has 80 atoms and repeats every 11.1 Å, with the crystal's lattice held. The vacancy is made by removing O²⁻, against a uniform background charge, so no polaron goes with it.", "The potential's own figures come from structures that the learned potential PET-OMat relaxed and DFT didn't. The potential was trained on PBE, and has no notion of charge.", "An element's sites are numbered in the order in which the structure lists them.", "The search follows a limited number of forms and hops, and can miss a lower path.", "Fixed settings of the search for hops, unless a run says otherwise: BFGS relaxes the defect's forms to 0.015 eV/Å or for 150 steps, whichever comes first. Each hop is first relaxed halfway along, in up to 5 of the roomiest ways past the atoms in between. Only hops that may bear on a barrier, and a few more, get a band, by one of those ways. Another way gets one only if its middle lies below that band's top, so a lower way can be missed. A band starts with 5 to 9 images between its ends, and has springs of 1 eV/Å² and the improved tangent. FIRE moves it to 0.3 eV/Å or for 25 steps, and then, with its top image climbing and looser limits for the others, to 0.04 eV/Å or for 80 steps. A band that passes a resting place is split there. A top image that hasn't settled is then moved on its own, by BFGS. A hop is given up if its ends relax to other places, if over 0.12 eV/Å is left on its top image, or if an atom jumps over 2.2 Å between images. In a larger cell BFGS relaxes each form and saddle to 0.01 eV/Å or for 110 steps, with a saddle kept from moving along its unstable mode, or along its band if none is found. It counts as lost there if its fastest atom's distance to one of its 4 nearest neighbours changes by over 0.3 Å. Any band still running 120 minutes into the search is stopped, and so is any relaxation at 180 minutes.", "Fixed settings of the denser bands in PET-OMat: up to 12 hops that still have no saddle, and may decide the easiest path or the barrier that was asked for, get such bands from two starts, and keep the lower. Those have 7 to 35 images between their ends, whatever number the run has set, and springs of 5 eV/Å². FIRE moves them whole for up to 250 steps, and only then do their top images climb, by BFGS. They are given up 220 minutes into the search, and in this potential the search's other two limits on time are 180 minutes longer than usual.", "Fixed settings of DFT's correction of a hop: it takes up to 10 quasi-Newton steps, which start from the potential's force constants and move no atom over 0.2 Å. They end once the next is predicted to change the energy by under 0.02 eV, or 0.06 after the last that is allowed, and that change is added. A saddle whose first forces reach 0.15 eV/Å (rms) is also tested by a step off it, if any step is left.", "The values leave out spin–orbit coupling.", "The remaining notes are on the crystal's structure and ground state.", "In our tests on oxides, the gap in r²SCAN with a U missed measured ones by 0.5 eV on average, and was about as often too wide as too narrow.", "r²SCAN+U can choose the wrong magnetic order, or give one to a crystal that really has none."], "caution": "Some of these results are doubtful; see the notes after them.", "structure": {"cell": {"a": 9.544, "b": 5.648, "c": 5.687, "beta": 126.13}, "sites": [["Sr", "4i", 0.2497, 0, 0.7481], ["Co", "2a", 0, 0, 0], ["Sb", "2d", 0, 0.5, 0.5], ["O", "4i", 0.2435, 0, 0.1934], ["O", "8j", 0.0271, 0.2548, 0.2837]], "relaxed_in": "r²SCAN+U (U = 2.3 eV on Co)", "starting_structure": "a calculated one from the Materials Project"}, "values": {"barrier_in_all_three_directions_eV": 0.81, "hops_calculated_in_DFT": [{"between": "O2 and O1", "length_Å": 2.8, "saddle_above_the_lowest_form_eV": 0.53}, {"between": "O2 and O1", "length_Å": 2.8, "saddle_above_the_lowest_form_eV": 0.81}, {"between": "O2 and O1", "length_Å": 2.8, "saddle_above_the_lowest_form_eV": 0.81}], "energy_above_the_lowest_form_eV": {"O2": 0.0, "O1": 0.2}, "neighbours_of_the_moving_ion": {"at_the_limiting_saddle": "1 Co at 1.74 Å and 2 Sr at 2.41 to 2.46 Å", "nearest_other_atom_there": "O at 2.74 Å", "nearest_Co_there_had_they_not_moved": "1.65 Å", "nearest_Co_when_it_is_on_its_lattice_site": "1 at 1.90 Å"}, "by_the_learned_potential_alone": {"barrier_in_all_three_directions_without_size_correction_eV": 0.68, "energies_along_the_limiting_hop_without_size_correction_eV": [0.06, 0.07, 0.34, 0.68, 0.48, 0.21, 0.0], "limiting_hop_bows_by_Å": 0.2}}, "ground_state": {"method": "r²SCAN+U", "program": "dft", "energy_above_hull_meV_per_atom": 5, "magnetic_order": "antiferromagnetic", "kind_of_order_is_decided_in_this_method": false}, "notes_on_the_results": {"notes": ["Those differ slightly, which adds to the error of any difference between the runs, and can by itself fail a check.", "In PET-OMat the perfect supercell is slightly unstable: relaxed from small random shifts, its atoms end up to 0.17 Å from their sites, and its energy falls by 0.7 meV per atom, or 0.05 eV in all. The hops are those of the distorted supercell, with one of each kind standing for the rest, though sites that should be alike differ by 0.05 eV.", "As the potential relaxes it in this supercell, without DFT, the vacancy is lowest at O1. It is 0.01 eV higher at O2.", "The path also needs 1 other kind of hop, with a lower saddle, which this calculation left to the potential.", "The barrier isn't corrected for the strain between the defect and its periodic copies, which is often worth 0.1 eV. The potential's correction, from a cell of 320 atoms (16.0 Å), wasn't applied, since the potential misses r²SCAN+U's energy for a form or saddle here by over 0.2 eV. With the larger cell's energies, the potential's own barrier would go from 0.68 to 0.74 eV. No elastic band was run there, and its forms and saddles were only relaxed again, so one of them may have turned into another. By a sum over point charges, the charge's interaction with its copies makes the barrier too high by about 0.5 eV divided by the static permittivity, which wasn't calculated.", "The supercell's net moment is 0.0 μB with the vacancy at rest, and 0.0 at the saddle, where the moving O has 0.3. Each was started from one pattern of spins, and other states of the spins or orbitals, which weren't searched, could shift the barrier.", "On the potential's vacancy and saddle, r²SCAN+U found forces of 0.49 eV/Å (rms). Relaxing them in r²SCAN+U moved atoms by up to 0.30 Å. That took 3 steps for the vacancy and 5 steps for the saddle.", "Of 15 candidate hops, the potential has a finished band for 9. With no correction for the cell's size, it has the limiting hop's top at 0.68 eV. The lowest hops that this calculation left to the potential are one from O2 to O2, of 2.80 Å in the ac plane, with its top at 0.37 eV; one from O2 to O2, of 2.77 Å along b, at 0.40 eV; one from O2 to O1, of 2.81 Å, at 0.43 eV. Those with no finished band include one from O1 to O1, of 3.63 Å, whose roughly relaxed middle lies at 2.03 eV.", "The easiest path takes 0.81 eV, by a calculation that rests partly on structures which only the potential relaxed.", "To the potential this lattice is squeezed, with a mean pressure of 4.8 GPa, which can shift its own values. PET-OMat learned the oxides and fluorides of Co with a Hubbard U. PET-OMat takes no spins as input, and learned mostly from parallel ones.", "In the supercell the potential has 0.67 eV for the saddle that limits its own easiest path, and on the same structures, with no atom moved, a second potential, MACE-MPA-0, has 0.73 eV."]}, "run_times": {"this_property": ["The learned potential PET-OMat, relaxations and nudged elastic bands for a vacancy's hops, then single points of the smaller cell in MACE-MPA-0 (79 atoms, at least 9 paths, minima and saddles relaxed again with 319 atoms): 7.9 min on 16 vCPUs (AMD EPYC).", "The learned potential PET-OMat, finite-difference Hessian to precondition DFT's steps, 5 runs (79 atoms): 46 to 56 s each on 4 vCPUs (AMD EPYC), summing to 4.5 min.", "r²SCAN+U single point, 24 runs (79 atoms, 1 k-point, spin-polarised, charged cell): 88 s to 4.4 min each on 4 vCPUs (Intel Xeon), summing to 56 min.", "r²SCAN+U single point, with its SCF unconverged, 2 runs (79 atoms, 1 k-point, spin-polarised, charged cell): 14 to 15 min each on 4 vCPUs (Intel Xeon).", "r²SCAN+U single point, 4 runs (79 atoms, 1 k-point, spin-polarised, charged cell): 5.0 to 6.5 min each on 16 vCPUs (Intel Xeon), summing to 24 min.", "r²SCAN+U single point (79 atoms, 1 k-point, spin-polarised, charged cell): 11 min on 4 vCPUs (Intel Xeon).", "Together these used 15 vCPU-hours."]}}